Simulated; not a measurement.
{"formula": "LaRuIn5", "space_group": "P4/mmm", "property": "optical response and colour of a metal", "method": {"name": "r²SCAN", "program": "dft", "known_error": "In our tests on 21 metals, its reflectance near 633 nm missed the measured one by 4 percentage points in the median, but by 19 to 28 in copper, TiN and AuAl₂, and in an earlier test by 38 in VN."}, "notes": ["The spectrum is that of independent particles, without local fields or spin–orbit coupling. The free electrons' damping isn't calculated, but taken as 0.1 eV. The transitions between bands are smeared by 0.1 eV, and their lifetimes, which would smooth peaks and dips, are left out.", "A reflectance is a flat surface's at normal incidence, and the colour is that of its mirror reflection in daylight. They and ε are means over polarisations. The film is free-standing and has that mean ε, and the sunlight is AM1.5G. The sphere is far smaller than the wavelength, and a value for a range is a mean over photon energy. The dip is the lowest clear local minimum from 390 to 750 nm, and its place is only rough.", "r²SCAN misplaces the f levels of La, so the transitions from or to them are unreliable.", "The lowest plasmon is taken as the first energy at which ε₁ rises through zero with an ε₂ under 2, or under 5 if that zero is sharp. The strongest peak of energy loss can lie far higher. Over 8 eV ε₁ often grazes zero, so the plasmon can be many eV wide, and another zero could have counted. Its energy hasn't been tested against measurement."], "values": {"unscreened_plasma_energy_of_free_electrons_eV": 4.34, "least_unscreened_plasma_energy_over_polarisations_eV": 4.08, "polarisation_of_plasmon_and_onset": "none, as they are those of the mean ε", "lowest_plasmon_eV": 12.31, "interband_onset_eV": null, "reflectance_percent": {"450 nm": 58, "550 nm": 57, "633 nm": 53, "650 nm": 52}, "permittivity_at_633_nm": {"ε1": 3.7, "ε2": 23}, "dip_in_reflectance": {"wavelength_nm": 670, "reflectance_percent": 52}, "interband_ε2": {"0.5 eV": 45, "0.75 eV": 34, "1 eV": 31, "1.25 eV": 23, "1.5 eV": 21, "2 eV": 24, "3 eV": 13, "5 eV": 7.5}, "colour_CIELAB": {"L*": 80, "a*": -1, "b*": -2, "C*": 2}, "sunlight_absorbed_by_an_opaque_piece_percent": 41, "daylight_through_a_10_nm_film_percent": 19, "width_of_hyperbolic_range_eV": 0.0, "absorption_of_a_small_sphere_in_water_um2_per_um3": {"400 to 700 nm": 14, "700 to 1350 nm": 5.9}, "mean_interband_ε2_from_800_to_2500_nm": 29}, "structure": {"cell": {"a": 4.7, "c": 7.691}, "sites": [["La", "1a", 0, 0, 0], ["Ru", "1b", 0, 0, 0.5], ["In", "1c", 0.5, 0.5, 0], ["In", "4i", 0, 0.5, 0.3103]], "relaxed_in": "r²SCAN", "starting_structure": "a calculated one from the Open Quantum Materials Database"}, "ground_state": {"method": "r²SCAN", "program": "dft", "energy_above_hull_meV_per_atom": 3, "magnetic_order": "none"}, "notes_on_the_results": {"notes": ["The free electrons' plasma energy is 4.34 eV (4.5 across c and 4.1 along c). The mean ε₁ first rises through zero at 1.42 eV, but with an ε₂ of 21 that is too damped to count as a plasmon. The lowest zero that is sharp, or has little loss, is the plasmon at 12.31 eV.", "Up to 8 eV, the mean ε₂ of the transitions between bands has local peaks of 11 at 4.3 eV and 9.1 at 5.8 eV. It is already over 1 at 0.3 eV, the lowest energy that is looked at, so no onset is given. A clear window, in which it stays under 1 just above the plasmon, is looked for only where the plasmon lies under 5 eV.", "At 633 nm, depending on the polarisation, it reflects 50% across c and 59% along c, a contrast of 8 points by the unrounded values.", "Between 0.5 and 5 eV, a small sphere of it in water absorbs with its most prominent peak at 3.60 eV, where its cross-section for each volume is 54 μm² per μm³ and ε is −1.8 + 6.5i for the polarisation that absorbs most. By 5 eV that cross-section has risen further, to 69. The sphere's plasmon needs ε₁ near −3.5 and a small ε₂.", "From 3.73 eV to 4.29 eV, ε₁ is negative for one polarisation and positive for another, and that is the widest of several such stretches. But to count as hyperbolic it has to be larger in size than ε₂ in both, and no such range is 0.05 eV wide. Within that stretch it comes nearest at 4.04 eV, where ε is 2.7 + 9.6i across c and −2.0 + 5.7i along c."]}, "run_times": {"this_property": ["r²SCAN single point with independent-particle optics (7 atoms, 384 k-points, 65 empty bands, k·p interpolation between the k-points): 20 min on 4 vCPUs (AMD EPYC)."]}}